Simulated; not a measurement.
{"formula": "CaMg2As2", "space_group": "P-3m1", "property": "core-level shift in X-ray photoemission", "of": {"line": "Mg 2p", "reference": "magnesium, in space group 194"}, "method": {"name": "r²SCAN without spin–orbit coupling, with a core electron taken out of one atom in a supercell of 45 atoms, and the valence electrons relaxed (ΔSCF). Our own script subtracts the reference crystal's result", "program": "VASP 6.6.1, with our DFT code and pydefect 0.10.1 for a charged supercell's images", "known_error": "In our tests on 31 lines of mostly covalent crystals with a gap and no oxygen or halogen, it missed the measured shifts by 0.3 eV on average, usually too high, and by about 0.9 in diamond, AlN and ZnS, while in ionic oxides most shifts were about 1 eV too high."}, "notes": ["The hole leaves the supercell charged. The screening part includes a correction of +0.26 eV for its periodic images, with the electrons' permittivity of 7.6 to 7.9 that our DFT code gives in r²SCAN.", "Counted from the valence band's top, as the known error's measurements of such crystals are too, a shift tells as much of that top as of the atom's charge. Counted from the Fermi level, as most spectra are, the line would lie higher by up to that top's real distance from the conduction band. The top is r²SCAN's, whose error differs between kinds of state, so a small shift between two crystals with unlike tops may be the functional's.", "A positive shift is a higher binding energy than the reference's. The initial-state part is from the level's depth in the ground state, and the screening part is positive where the hole is screened less well than in the reference. Satellites, vibrations and surfaces are left out.", "The level's depth is from the crystal's own cell, and the screening part from two runs of the supercell with the same settings, with the hole and without. There the hole's atom is a species of its own, and the others may have softer PAW files.", "The reference was calculated at its measured structure.", "The remaining notes are on the crystal's structure and ground state.", "The gap in r²SCAN is typically 20 to 30% too narrow, by our tests."], "values": {"binding_energy_from_the_valence_band_top_eV": 49.66, "binding_energy_shift_eV": 0.16, "initial_state_part_eV": -0.73, "screening_part_eV": 0.88, "counted_from": "the valence band's top", "reference_counted_from": "the Fermi level"}, "structure": {"cell": {"a": 4.347, "c": 7.116}, "sites": [["Ca", "1a", 0, 0, 0], ["Mg", "2d", "1/3", "2/3", 0.3662], ["As", "2d", "1/3", "2/3", 0.7493]], "relaxed_in": "r²SCAN", "starting_structure": "a measured one from the Crystallography Open Database"}, "ground_state": {"method": "r²SCAN", "program": "our DFT code", "energy_above_hull_meV_per_atom": 0, "magnetic_order": "none"}, "run_times": {"this_property": ["Our DFT code, r²SCAN DFPT permittivity and Born charges with their ground state (5 atoms, 196 k-points, 256-point k-mesh for the field's response in a reduced basis): 63 s on 4 vCPUs (AMD EPYC).", "pydefect, image-charge correction: 2 s on 4 vCPUs (AMD EPYC).", "Its runs, timed or not, include those on its reference."]}}